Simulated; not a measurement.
{"subject": "2H-MoS₂ with P on 2.08% of the S sites (7.7×10²⁰ cm⁻³)", "series": ["Dopants on 2.08% of the S sites of 2H-MoS₂ (7.7×10²⁰ cm⁻³)", "P on S in 2H-MoS₂"], "host": {"name": "2H-MoS₂", "space_group": "P6_3/mmc", "conventional_vectors_ang": {"a": [3.173, 0.0, 0.0], "b": [-1.587, 2.748, 0.0], "c": [0.0, 0.0, 12.436]}, "about": "Its lattice was relaxed beforehand in our DFT code, with r²SCAN+rVV10. It's the bulk layered crystal, and not a monolayer. Where the cell has several layers, only one holds a dopant.", "conduction_edge_at": "0.53 of the way from Γ to K", "valence_edge_at": "Γ"}, "cell": {"about": "One neutral dopant in a periodic cell with the undoped lattice, so the dopants form an ordered array, all of them substitutional, with no pairs, clusters or compensating defects. It doesn't show whether so much can be dissolved, or how much of it would be active in a real sample. In particular, one neutral dopant can't form a negative DX centre by taking another's electron.", "formula": "Mo24S47P", "nearest_dopants_apart_ang": 11.0, "vectors_ang": [[0.0, 10.992, 0.0], [-9.52, 5.496, 0.0], [0.0, 0.0, 12.436]]}, "structure": {"method": "r²SCAN+rVV10 in VASP 6.6.1 (our patched build), on a k-mesh of 3×3×3, through Γ, with our own optimiser. PBEsol first relaxed 6 starts with no symmetry in a cell of 72 atoms: the dopant on its site, with its neighbours moved out or in, with a bond broken in either of two ways, and shaken. r²SCAN+rVV10 then relaxed the lowest few there, each with the symmetry that it nearly had, and the best once more with no symmetry and a bond stretched. A form with less symmetry is taken only if it's lower by about 0.03 eV. In r²SCAN+rVV10, a dopant whose valence differs from the replaced atom's began with a moment, and unless one is given lost it, or was lower without it. A hybrid's own relaxation, which wasn't run, might trap a carrier that this leaves free.", "site": "S site, beside 3 Mo", "point_group": "3m", "keeps_the_site's_symmetry": true, "dopant's_move_ang": 0.05, "bonds_ang": ["Mo 2.425", "Mo 2.425", "Mo 2.425"], "the_replaced_atom's_bonds_ang": ["Mo 2.405", "Mo 2.405", "Mo 2.405"], "atoms_near_the_dopant_ang": ["P 0.000 0.000 0.000", "Mo 0.000 1.828 1.594", "Mo -1.583 -0.914 1.594", "Mo 1.583 -0.914 1.594", "S 0.000 0.000 3.150", "S -1.587 2.742 0.038", "S 3.168 0.004 0.038", "S 1.588 2.742 0.038", "S -1.581 -2.746 0.038", "S -3.168 0.004 0.038", "S 1.581 -2.746 0.038", "S 0.000 1.828 -3.032", "S -1.583 -0.914 -3.032", "S 1.583 -0.914 -3.032", "Mo 3.183 1.838 1.589", "Mo 0.000 -3.676 1.589", "Mo -3.183 1.838 1.589"]}, "lattice_strain": {"method": "r²SCAN+rVV10 in VASP 6.6.1 (our patched build): the doped cell's stress, less the undoped cell's and corrected for the plane waves' cutoff and the forces left on its atoms, over the host's stiffness. This is the strain that would free the cell, to first order, averaged over the dopant's orientations. It includes the free carriers' own effect. The bands below are at the undoped lattice, and the gap's further change is the undoped host's under this strain, in r²SCAN+rVV10.", "known_error": "Against measured lattices, for 17 dopants in Si, Ge, diamond, GaAs, GaSb and two oxides, the median error in the strain over the dopants' density was 0.25 Å³, or 9%, with every sign right, which passed our check. In those oxides, Nb's in SrTiO₃ was 1% too large, and Sn's in In₂O₃ 37% too small. It has no layered host.", "mean_linear_strain_percent": -0.172, "by_axis_percent": {"across c": 0.182, "along c": -0.879}, "linear_strain_over_the_dopants'_density_ang3": -2.23, "gap's_further_change_eV": -0.05}, "bands": {"method": "Each method is a self-consistent run in VASP 6.6.1 (our patched build) on the structure above, with a Gaussian smearing of 0.08 eV and no spin–orbit coupling. Our own script unfolds its orbitals by projecting them on the host's Bloch states. A doped cell's band edge is where most of the weight of the host's edge state has gone, so the dopant's own states may lie in the gap beyond it. Where the dopant splits degenerate states, an edge or valley is the mean of those that fold onto one k-point of the cell. Changes are from the same cell with no dopant, and an edge's own shift is against the mean potential at the cores of the host's atoms beyond the dopant's neighbours. A share on an atom is that of the weight within all the atoms' spheres. Carriers count as free where over half of their orbital (or 35%, if that gives a whole number of them) lies on the host's few states nearest the edge, or nearly all on its nearest dozen, and the edge itself holds some. Two filled orbitals that share one such state evenly count as one. The plane waves reach 330 eV, with the PAW files Mo_sv, P_GW and S_GW. The undoped host's Fermi surface for that many carriers comes from fine k-meshes of its primitive cell, in the same method, at 0 K, and gives the rigid bands' values. The unfolded band's shift and slope at 2 pairs of k-points then give the values with the dopant, and those with the same carriers in a uniform background in its place. Those points lie away from the array's Bragg planes, on HSE06's surface for the nearest of 0.5, 1, 2 or 3 carriers in the cell. An ordered array also slows an orbital just by mixing in the host's states that it folds nearby, as a random alloy wouldn't. So the slope is divided by that which the same mixture of up to 14 of the nearest would have in the rigid bands. The Fermi level and the edges keep the array's repulsion between those states, except among nearly level ones, whose mean is taken. The optical mass is ne²/ε₀ωp², with ωp unscreened, so a measured plasma edge lies lower by about √ε∞. It has no enhancement by phonons. None of these functionals has the carriers' dynamical screening, which narrows a real doped crystal's gap, and only the hybrid has part of their exchange. The array folds host states near the valence edge onto each other, and the dopant's self-consistent potential mixes them. The scattering potential is the root-mean-square matrix element between those that first become nearly level, about 0.62 eV from the edge and 0.66 Å⁻¹ apart, times the cell's volume. Where a second band is nearly level at the same wavevector, the mean includes the element with it too, which may be zero by symmetry. In the Born approximation the rate of scattering between them goes as its square. It isn't a mobility, and says nothing of scattering between other states. It's left out where the dopant mixes them strongly with further levels.", "known_error": "The masses missed our check against measured plasma energies: for 10 pairs of host and dopant, HSE06's median error was 32%, and the meta-GGAs' 19 to 34%. In HSE06, Mo in In₂O₃ got no mass, and counts as a miss. P in Ge was within 1%, Sn in In₂O₃ about 10% too light, C in GaAs 45% too heavy, and Nb in SrTiO₃ 65% too light. Two labs' masses for Al in ZnO themselves differ by a factor of 1.8. The rise of the absorption edge, or of the Fermi level over the valence edge, missed our check: for 10 donors in oxides and GaN, HSE06's was always above the measured one, by a median of 0.24 eV, or 82%, and the meta-GGAs' by 0.23 to 0.29 eV. It had the right order in 39 of the 41 pairs of one lab's samples that differ by over 0.05 eV. The gap's narrowing by carriers missed our check: for Si in β-Ga₂O₃ and Zn in GaAs, HSE06 gave only about 12% of that inferred from measurements, and the meta-GGAs about 5%. In our tests on F in ZnO and Al in Si, a cutoff of 620 eV with finer grids moved the meta-GGAs' change of gap, Fermi level and mass by at most 1%. For Al in 54 atoms of Si, a finer k-mesh moved HSE06's by 3%, 1% and under 1%. The array's shape matters. For 147 dopants in two shapes of cell, scaled to one concentration, r²SCAN's change of gap differed by a median of 0.012 eV (28% of it), and for one in ten by over 0.04 eV, or more than its own size. Between two shapes of cell, for 120 donors and acceptors in r²SCAN, the dopant's effect on the Fermi level differed by a median of 0.006 eV (2% of its depth), and for one in ten by over 0.04 eV (9%). Its effect on the mass differed by under 4% of the mass for nine in ten. ", "HSE06, a screened hybrid": {"k_mesh": "2×2×2, shifted off Γ", "spin": "It was run without spin.", "outcome": "Each dopant gives 1 free hole to the host's valence band, or 7.7×10²⁰ cm⁻³.", "undoped_gap_eV": 1.489, "gap_change_eV": -0.148, "conduction_edge": {"shift_eV": 0.025, "weight_kept_percent": 98, "on_the_dopant_percent": 0.1}, "valence_edge": {"shift_eV": 0.174, "weight_kept_percent": 93, "on_the_dopant_percent": 4.0}, "next_valleys": [{"band": "conduction", "at": "K", "from_the_edge_when_undoped_eV": 0.001, "change_eV": 0.008}], "free_holes": {"with_the_dopant": {"fermi_level_below_the_valence_edge_eV": 0.392, "fermi_level_below_the_conduction_edge_eV": 1.733, "optical_mass_in_electron_masses": 0.788, "unscreened_plasma_energy_eV": 1.16}, "undoped_in_a_uniform_background": {"gap_change_eV": -0.056, "fermi_level_below_the_valence_edge_eV": 0.426, "optical_mass_in_electron_masses": 0.757, "unscreened_plasma_energy_eV": 1.18}, "undoped_with_rigid_bands": {"fermi_level_below_the_valence_edge_eV": 0.408, "optical_mass_in_electron_masses": 0.785, "optical_mass_by_axis": {"across c": 0.731, "along c": 0.919}, "unscreened_plasma_energy_eV": 1.16, "states_at_the_fermi_level_per_eV_cm3": 3.2e+21}}, "band_at_the_fermi_surface": {"slope_over_the_undoped_band's": 1.0, "at_each_pair_of_k_points": [0.99, 1.0], "with_only_the_seven_nearest_put_down_to_the_array": 0.96, "with_the_array's_own_slowing": 0.88, "weight_kept_percent": 81, "on_the_dopant_percent": 6.9, "mostly_in_its_shell": "p", "on_the_replaced_atom_when_undoped_percent": 0.7}, "scattering_potential_for_holes_eV_ang3": 130.0}, "r²SCAN, a meta-GGA": {"k_mesh": "5×5×5, through Γ", "spin": "It was run without spin.", "outcome": "Each dopant gives 1 free hole to the host's valence band, or 7.7×10²⁰ cm⁻³.", "undoped_gap_eV": 1.03, "gap_change_eV": -0.074, "conduction_edge": {"shift_eV": 0.023, "weight_kept_percent": 97, "on_the_dopant_percent": 0.1}, "valence_edge": {"shift_eV": 0.097, "weight_kept_percent": 94, "on_the_dopant_percent": 3.7}, "next_valleys": [{"band": "conduction", "at": "K", "from_the_edge_when_undoped_eV": 0.064, "change_eV": 0.004}], "free_holes": {"with_the_dopant": {"fermi_level_below_the_valence_edge_eV": 0.353, "fermi_level_below_the_conduction_edge_eV": 1.309, "optical_mass_in_electron_masses": 0.881, "unscreened_plasma_energy_eV": 1.1}, "undoped_in_a_uniform_background": {"gap_change_eV": 0.009, "fermi_level_below_the_valence_edge_eV": 0.38, "optical_mass_in_electron_masses": 0.842, "unscreened_plasma_energy_eV": 1.12}, "undoped_with_rigid_bands": {"fermi_level_below_the_valence_edge_eV": 0.382, "optical_mass_in_electron_masses": 0.839, "optical_mass_by_axis": {"across c": 0.78, "along c": 0.989}, "unscreened_plasma_energy_eV": 1.12, "states_at_the_fermi_level_per_eV_cm3": 3.4e+21}, "rigid_bands'_change_with_spin_orbit_coupling": {"fermi_level's_depth_eV": 0.0, "optical_mass_percent": 0}}, "band_at_the_fermi_surface": {"slope_over_the_undoped_band's": 0.95, "at_each_pair_of_k_points": [0.95, 0.96], "with_only_the_seven_nearest_put_down_to_the_array": 0.92, "with_the_array's_own_slowing": 0.86, "weight_kept_percent": 82, "on_the_dopant_percent": 6.6, "mostly_in_its_shell": "p", "on_the_replaced_atom_when_undoped_percent": 0.7}, "scattering_potential_for_holes_eV_ang3": 100.0}, "TASK, a meta-GGA made for band gaps": {"k_mesh": "5×5×5, through Γ", "spin": "It was run without spin.", "outcome": "Each dopant gives 1 free hole to the host's valence band, or 7.7×10²⁰ cm⁻³.", "undoped_gap_eV": 1.225, "gap_change_eV": -0.089, "conduction_edge": {"shift_eV": 0.019, "weight_kept_percent": 96, "on_the_dopant_percent": 0.1}, "valence_edge": {"shift_eV": 0.108, "weight_kept_percent": 93, "on_the_dopant_percent": 3.9}, "next_valleys": [{"band": "conduction", "at": "K", "from_the_edge_when_undoped_eV": -0.072, "change_eV": 0.011}], "free_holes": {"with_the_dopant": {"fermi_level_below_the_valence_edge_eV": 0.368, "fermi_level_below_the_conduction_edge_eV": 1.505, "optical_mass_in_electron_masses": 0.842, "unscreened_plasma_energy_eV": 1.12}, "undoped_in_a_uniform_background": {"gap_change_eV": 0.007, "fermi_level_below_the_valence_edge_eV": 0.399, "optical_mass_in_electron_masses": 0.806, "unscreened_plasma_energy_eV": 1.15}, "undoped_with_rigid_bands": {"fermi_level_below_the_valence_edge_eV": 0.4, "optical_mass_in_electron_masses": 0.804, "optical_mass_by_axis": {"across c": 0.747, "along c": 0.951}, "unscreened_plasma_energy_eV": 1.15, "states_at_the_fermi_level_per_eV_cm3": 3.2e+21}}, "band_at_the_fermi_surface": {"slope_over_the_undoped_band's": 0.96, "at_each_pair_of_k_points": [0.95, 0.96], "with_only_the_seven_nearest_put_down_to_the_array": 0.93, "with_the_array's_own_slowing": 0.85, "weight_kept_percent": 81, "on_the_dopant_percent": 6.7, "mostly_in_its_shell": "p", "on_the_replaced_atom_when_undoped_percent": 0.7}, "scattering_potential_for_holes_eV_ang3": 110.0, "notes": ["In this method the undoped conduction band has another state 0.07 eV further into the gap than the edge that is followed, and so a narrower gap than is given."]}, "LAK, a meta-GGA made for gaps and bonding": {"k_mesh": "5×5×5, through Γ", "spin": "It was run without spin.", "outcome": "Each dopant gives 1 free hole to the host's valence band, or 7.7×10²⁰ cm⁻³.", "undoped_gap_eV": 1.08, "gap_change_eV": -0.076, "conduction_edge": {"shift_eV": 0.025, "weight_kept_percent": 97, "on_the_dopant_percent": 0.1}, "valence_edge": {"shift_eV": 0.101, "weight_kept_percent": 94, "on_the_dopant_percent": 3.5}, "next_valleys": [{"band": "conduction", "at": "K", "from_the_edge_when_undoped_eV": 0.039, "change_eV": 0.008}], "free_holes": {"with_the_dopant": {"fermi_level_below_the_valence_edge_eV": 0.36, "fermi_level_below_the_conduction_edge_eV": 1.363, "optical_mass_in_electron_masses": 0.867, "unscreened_plasma_energy_eV": 1.11}, "undoped_in_a_uniform_background": {"gap_change_eV": 0.005, "fermi_level_below_the_valence_edge_eV": 0.385, "optical_mass_in_electron_masses": 0.836, "unscreened_plasma_energy_eV": 1.13}, "undoped_with_rigid_bands": {"fermi_level_below_the_valence_edge_eV": 0.386, "optical_mass_in_electron_masses": 0.834, "optical_mass_by_axis": {"across c": 0.78, "along c": 0.969}, "unscreened_plasma_energy_eV": 1.13, "states_at_the_fermi_level_per_eV_cm3": 3.3e+21}}, "band_at_the_fermi_surface": {"slope_over_the_undoped_band's": 0.96, "at_each_pair_of_k_points": [0.96, 0.97], "with_only_the_seven_nearest_put_down_to_the_array": 0.94, "with_the_array's_own_slowing": 0.87, "weight_kept_percent": 84, "on_the_dopant_percent": 5.9, "mostly_in_its_shell": "p", "on_the_replaced_atom_when_undoped_percent": 0.6}, "scattering_potential_for_holes_eV_ang3": 99.0}, "agreement": "The methods agree on the number of free carriers. At the undoped lattice the gap narrows in HSE06, r²SCAN, TASK and LAK. Against the rigid bands', the optical mass changes by no more than 8% in HSE06, r²SCAN, TASK and LAK."}, "run_times": ["PBEsol relaxation of a doped cell in VASP, 6 runs (72 atoms): 472 to 1,297 s each on 8 vCPUs (AMD EPYC, Intel Xeon).", "r²SCAN+rVV10 relaxation of a doped cell in VASP, 2 runs (72 atoms): 1,249 to 2,685 s each on 32 vCPUs (AMD EPYC, Intel Xeon).", "r²SCAN bands of the doped cell in VASP (72 atoms): 1,097 s on 32 vCPUs (AMD EPYC).", "r²SCAN+rVV10 stress of the doped cell in VASP (72 atoms): 1,922 s on 32 vCPUs (AMD EPYC).", "r²SCAN+rVV10 stress of the undoped cell in VASP (72 atoms): 1,546 s on 32 vCPUs (AMD EPYC).", "r²SCAN bands of the undoped cell in VASP (72 atoms): 1,146 s on 32 vCPUs (Intel Xeon).", "r²SCAN bands of the undoped cell with carriers in a uniform background in VASP (72 atoms): 1,047 s on 32 vCPUs (AMD EPYC).", "TASK bands of the doped cell in VASP (72 atoms): 1,099 s on 32 vCPUs (AMD EPYC).", "TASK bands of the undoped cell in VASP (72 atoms): 1,119 s on 32 vCPUs (AMD EPYC).", "TASK bands of the undoped cell with carriers in a uniform background in VASP (72 atoms): 1,542 s on 32 vCPUs (AMD EPYC).", "LAK bands of the doped cell in VASP (72 atoms): 1,375 s on 32 vCPUs (AMD EPYC).", "LAK bands of the undoped cell in VASP (72 atoms): 828 s on 32 vCPUs (AMD EPYC).", "LAK bands of the undoped cell with carriers in a uniform background in VASP (72 atoms): 1,079 s on 32 vCPUs (AMD EPYC).", "HSE06 bands of the doped cell in VASP (72 atoms): 5,952 s on 32 vCPUs (Intel Xeon).", "HSE06 bands of the undoped cell in VASP (72 atoms): 6,983 s on 32 vCPUs (AMD EPYC).", "HSE06 bands of the undoped cell with carriers in a uniform background in VASP (72 atoms): 7,673 s on 32 vCPUs (AMD EPYC)."]}